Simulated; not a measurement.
{"formula": "CaLaSi3", "space_group": "Cmcm", "property": "plasma frequency and Fermi velocity", "method": {"name": "r²SCAN", "program": "The DFT code and BoltzTraP2 26.3.1", "known_error": "In our tests on 28 metals, its plasma frequencies missed the measured ones by 13% in the median and were mostly too high, most of all in the magnets Fe and FeSn, at 1.7 and 2.6 times the measured."}, "notes": ["BoltzTraP2 interpolated the bands from 2825 irreducible k-points. The sums over the Fermi surface are at 300 K, without spin–orbit coupling. The plasma frequency is Drude's, unscreened. All electrons are taken to have one mean free path λ, which isn't calculated. Correlations that make electrons heavier are left out."], "values": {"plasma_frequency_eV": 3.12, "rms_fermi_velocity_1e5_m_per_s": 4.36, "resistivity_times_mean_free_path_1e-16_ohm_m2": 23.4, "lowest_plasma_frequency_eV": 2.34, "highest_plasma_frequency_eV": 4.06, "resistivity_times_mean_free_path_along_best_axis_1e-16_ohm_m2": 14.8, "resistivity_times_mean_free_path_along_worst_axis_1e-16_ohm_m2": 40.0}, "structure": {"cell": {"a": 4.526, "b": 24.969, "c": 3.964}, "sites": [["Ca", "4c", 0, 0.2025, 0.25], ["La", "4c", 0, 0.9292, 0.25], ["Si", "4c", 0, 0.3259, 0.25], ["Si", "4c", 0, 0.5241, 0.25], ["Si", "4c", 0, 0.6195, 0.25]], "relaxed_in": "r²SCAN", "starting_structure": "a calculated one from the Alexandria database"}, "ground_state": {"method": "r²SCAN", "program": "dft", "energy_above_hull_meV_per_atom": 13, "magnetic_order": "none"}, "notes_on_the_results": {"notes": ["The plasma frequency is 4.06 eV along c, 2.70 along a and 2.34 along b, with a root mean square of 3.12. On their own k-mesh, these sums have 0.44 states per eV and atom at the Fermi level.", "The resistivity times λ is 14.8 × 10⁻¹⁶ Ω m² along c, 28.0 along a and 40.0 along b, with a harmonic mean of 23.4."]}, "run_times": {"this_property": ["r²SCAN single point with band energies, 10 runs (10 atoms, 200 k-points): from 10 s (bands at 77 k-points) to 33 s (bands at 1,412 k-points) on 16 vCPUs (AMD EPYC), summing to 3.5 min.", "BoltzTraP2, band interpolation and Boltzmann transport, 5 runs (10 atoms, 5 bands): from 2 s (77 irreducible k-points) to 50 s (2,825 irreducible k-points) on 4 vCPUs (AMD EPYC), summing to 66 s.", "Together these used 60 vCPU-minutes."]}}